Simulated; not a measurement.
{"formula": "NH4VO(PO4)·H2O", "space_group": "P2_1", "property": "magnetic ordering temperature, exchange couplings and magnons", "method": {"name": "r²SCAN+U+rVV10 (U = 1 eV on V) fit to collinear orders' energies, with a classical Monte Carlo", "program": "The DFT code and UppASD 6.0.2", "known_error": "On oxides and fluorides with a U it was mostly too low, and came within a quarter of the measured ordering temperature for 7 of 9 in our first test but only 1 of 11 in a second, where it gave 0.1 to 2 times the measured one, and it was far too high for a ferromagnetic iodide."}, "notes": ["These values belong to the calculated collinear order, which may well not be the real one, and another order would have others.", "The couplings are from the energies of collinear orders, with the relaxed crystal held. 14 runs were made, in cells of up to 60 atoms. The k-meshes have 20 to 45 points.", "The Curie–Weiss temperature is much rougher than an ordering temperature, and can have the wrong sign where couplings compete.", "A coupling's neighbours are the number of such pairs that an atom of its first site has, on average.", "With the same couplings, quantum spins S would have mean-field and Curie–Weiss temperatures (S + 1)/S times as large as these classical ones.", "With a U the couplings and magnons may still be too strong. Classical spins order too low, which can hide that in the temperature.", "The remaining notes are on the crystal's structure and ground state.", "r²SCAN+U+rVV10 can choose the wrong magnetic order, or give one to a crystal that really has none.", "A U can give moments to a compound with one d electron that really has none, as it does the metal SrVO₃, and VO₂, whose ions really pair."], "caution": "Some of these results are doubtful; see the notes after them.", "structure": {"cell": {"a": 7.666, "b": 4.715, "c": 8.42, "beta": 117.31}, "sites": [["N", "2a", 0.1391, 0, -0.1332], ["H", "2a", 0.0676, 0.0411, 0.419], ["H", "2a", 0.0128, 0.9752, 0.7514], ["H", "2a", 0.1316, 0.18, -0.0665], ["H", "2a", 0.1573, 0.8212, -0.0542], ["H", "2a", 0.243, 0.9339, 0.3807], ["H", "2a", 0.2566, 0.0206, 0.8392], ["V", "2a", 0.3534, 0.4099, 0.5885], ["P", "2a", 0.3867, 0.4648, 0.2198], ["O", "2a", 0.1915, 0.5098, 0.0603], ["O", "2a", 0.1812, 0.1007, 0.4019], ["O", "2a", 0.155, 0.5457, 0.5769], ["O", "2a", 0.3923, 0.5987, 0.396], ["O", "2a", 0.4371, 0.1483, 0.2463], ["O", "2a", 0.4418, 0.133, 0.7852]], "relaxed_in": "r²SCAN+U+rVV10 (U = 1 eV on V)", "starting_structure": "a measured one from the Crystallography Open Database"}, "values": {"curie_temperature_K": 1.9, "mean_field_temperature_K": 5.2, "curie_weiss_temperature_K": 5.2, "model_keeps_the_order": true, "magnon_bandwidth_meV": 4.0, "spin_wave_stiffness_meV_Å2": 2.6, "exchange_stiffness_pJ_per_m": 0.01, "mean_spins_with_what_they_induce_μB": {"V": 1.0}, "chief_couplings": [{"pair": "V–V", "distance_Å": 3.99, "neighbours": 2, "J_meV": 0.4}, {"pair": "V–V", "distance_Å": 4.72, "neighbours": 2, "J_meV": 0.21}, {"pair": "V–V", "distance_Å": 5.45, "neighbours": 2, "J_meV": 0.04}, {"pair": "V–V", "distance_Å": 6.66, "neighbours": 2, "J_meV": 0.0}, {"pair": "V–V", "distance_Å": 7.67, "neighbours": 2, "J_meV": 0.01}]}, "ground_state": {"method": "r²SCAN+U+rVV10", "program": "dft", "energy_above_hull_meV_per_atom": 19, "magnetic_order": "ferromagnetic", "kind_of_order_is_decided_in_this_method": false}, "notes_on_the_results": {"notes": ["They are fitted to E = −Σ J e·e over pairs of unit vectors, so a positive J favours parallel spins. There are 5 couplings, out to 7.7 Å, which take in those of longer bonds. The fit misses the energies by 0.00 meV per spin, where those energies span 0.90 meV per spin.", "All of one atom's couplings add up to: V +1.33 meV.", "In the model this order is stable against every small turn, so no spiral, canting or other order lies lower.", "In one direction its order has next to no stiffness, since its layers or chains are hardly coupled or since couplings cancel, and a lone layer or chain of such spins never quite orders. So the Monte Carlo's figure is only an estimate: the temperature at which the order spreads across the finite sample that was simulated, or across one of its layers. Whether and where the real crystal orders would depend on its anisotropy and on quantum fluctuations, which are left out.", "The magnons are from linear spin-wave theory without anisotropy. Their stiffness is the geometric mean of three principal values that run from 0.23 to 14 meV Å².", "The remaining notes are on the crystal's structure and ground state.", "The crystal's relaxation moved far from the starting structure.", "Its cell's a ends 13% longer than in the measured structure from which it began, which is beyond the usual error.", "The magnetic order is undecided, since the lowest states are too close to rank with confidence."]}, "run_times": {"this_property": ["r²SCAN+U+rVV10 single point, 14 runs (spin-polarised): from 16 s (30 atoms, 45 k-points) to 36 s (60 atoms, 24 k-points) on 16 vCPUs (AMD EPYC), summing to 6.2 min.", "UppASD, classical Heisenberg Monte Carlo temperature scan with the model's ground state and spin waves (2 spins and 10 couplings per cell, supercells of some thousands of spins): 20 s on 16 vCPUs (AMD EPYC).", "Together these used 1.7 vCPU-hours."]}}